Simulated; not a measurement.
{"formula": "BaSrIn6", "space_group": "P-6m2", "property": "relaxed structure and formation energy", "method": {"name": "r²SCAN", "program": "dft", "known_error": "On alloys and other crystals with few anions or none in our tests, it missed measured formation enthalpies by 0.05 eV per atom and volumes by 1.5% on average. Its competing phases and elements may have used any of our builds. Put on one zero, their energies agreed within 0.13 meV per atom in nine of ten, but about one magnetic run in fifty ended in another state."}, "notes": ["A learned potential took the relaxation's first steps, and DFT finished it. No distortion of lower symmetry was looked for, except any that an order of spins or orbitals brings, so the crystal may be unstable against one.", "The hull is built from a list of measured and predicted phases of these elements, in the same method. Most of those were relaxed by a learned potential and then loosely by DFT, which in a few left the potential's cell as it was.", "The states at the Fermi level are averaged over about 0.1 eV.", "A label such as In1 counts that element's sites, in the structure's order.", "The formation energy is relative to bcc Ba, fcc Sr (ferromagnetic in r²SCAN, unlike the real metal; the moments lower that metal by about 8 meV per Sr atom) and tetragonal In.", "Our list of phases has no other structure of this formula, so none was compared."], "values": {"formation_energy_eV_per_atom": -0.453, "energy_above_hull_meV_per_atom": 101, "cohesive_energy_eV_per_atom": 2.73, "band_gap_eV": 0.0, "states_at_fermi_level_per_eV_per_atom": 0.5, "unenhanced_sommerfeld_coefficient_mJ_per_K2_per_mol_of_atoms": 1.19, "density_g_per_cm3": 6.17, "volume_Å3_per_atom": 30.74, "magnetic_order": "none", "dimensions_of_bonding": 3, "is_polar": false, "nearest_neighbours_Å": {"In–In": 3.12, "Sr–In": 3.5, "Ba–In": 3.54}, "neighbours": {"Ba": "12 In (6 at 3.54 and 6 at 3.78 Å) [distorted anticuboctahedron]", "Sr": "12 In (6 at 3.50 and 6 at 3.79 Å) [distorted anticuboctahedron]", "In1": "6 In (4 at 3.12 and 2 at 3.30 Å), 2 Sr at 3.50 Å and 2 Ba at 3.78 Å", "In2": "6 In (4 at 3.12 and 2 at 3.20 Å), 2 Ba at 3.54 Å and 2 Sr at 3.79 Å"}, "lowest_mixture_of_other_formulas": [{"formula": "BaIn4", "space_group": "I4/mmm", "share_of_atoms": 0.625, "formation_energy_eV_per_atom": -0.513, "structure_is_from": "the Materials Project"}, {"formula": "SrIn2", "space_group": "P6_3/mmc", "share_of_atoms": 0.375, "formation_energy_eV_per_atom": -0.621, "structure_is_from": "the Materials Project"}], "energy_above_that_mixture_meV_per_atom": 101}, "structure": {"cell": {"a": 7.543, "c": 4.99}, "sites": [["Ba", "1a", 0, 0, 0], ["Sr", "1d", "1/3", "2/3", 0.5], ["In", "3j", 0.5209, 0.4791, 0], ["In", "3k", 0.808, 0.192, 0.5]], "relaxed_in": "r²SCAN", "before_relaxation": {"source": "a calculated one from the Alexandria database", "space_group": "P-6m2", "cell": {"a": 7.596, "c": 4.97}, "sites": [["Ba", "1a", 0, 0, 0], ["Sr", "1d", "1/3", "2/3", 0.5], ["In", "3j", 0.5164, 0.4836, 0], ["In", "3k", 0.8099, 0.1901, 0.5]]}}, "notes_on_the_results": {"notes": ["No moments survive from a start with parallel spins."]}, "run_times": {"relaxation_and_ground_state": ["The learned potential PET-MAD, first guess at the structure, which DFT may not use (8 atoms): 12 s on 4 vCPUs (AMD EPYC).", "r²SCAN single point, 4 runs (8 atoms): from 7 s (175 k-points, light settings) to 22 s (490 k-points) on 4 vCPUs (AMD EPYC), summing to 61 s.", "r²SCAN relaxation (8 atoms, 200 k-points, 5 steps): 24 s on 4 vCPUs (AMD EPYC).", "r²SCAN relaxation (8 atoms, 490 k-points, 4 steps): 15 s on 16 vCPUs (AMD EPYC).", "r²SCAN single point with band energies (8 atoms, 216 k-points, bands at 104 k-points): 16 s on 16 vCPUs (AMD EPYC).", "Together these used 15 vCPU-minutes."]}}